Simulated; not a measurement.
{"formula": "La5Sn3I", "space_group": "P6_3/mcm", "property": "a calculation that gave no result", "of": {"calculation": "magnetocrystalline anisotropy", "settings": {"functional": "r2SCAN", "self-consistent": false}}, "method": {"name": "magnetocrystalline anisotropy, for the crystal as relaxed in r²SCAN", "program": "dft"}, "notes": ["The remaining notes are on the crystal's structure and ground state.", "r²SCAN can give a metal moments that are too large, or that the real one lacks, and can choose the wrong order."], "caution": "The crystal's structure or ground state is in some doubt; see the notes after the results.", "structure": {"cell": {"a": 9.794, "c": 7.164}, "sites": [["La", "4d", "1/3", "2/3", 0], ["La", "6g", 0.278, 0, 0.25], ["Sn", "6g", 0.6151, 0, 0.25], ["I", "2b", 0, 0, 0]], "relaxed_in": "r²SCAN", "starting_structure": "a measured one from the Crystallography Open Database"}, "ground_state": {"method": "r²SCAN", "program": "dft", "energy_above_hull_meV_per_atom": 0, "magnetic_order": "ferromagnetic"}, "notes_on_the_results": {"notes": ["The anisotropy is not settled, since the spins' response to spin–orbit coupling could not be solved.", "The remaining notes are on the crystal's structure and ground state.", "Its volume ends 5% larger than in the measured structure from which it began, which is beyond the usual error."]}, "run_times": {"this_calculation": ["r²SCAN single point with force-theorem magnetic anisotropy, stopped by an error (18 atoms, 96 k-points, spin-polarised): 1.8 min on 16 vCPUs (AMD EPYC)."]}}